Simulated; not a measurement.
{"formula": "Tl2O3", "space_group": "Ia-3", "property": "band gap", "method": {"name": "HSE06, without phonons or spin–orbit coupling, but for the values that name the coupling", "program": "our DFT code", "known_error": "In our tests on 27 semiconductors to which it gave under 1 eV, HSE06 missed the measured gap by 0.2 eV on average."}, "notes": ["The change that spin–orbit coupling makes to the gap is from HSE06 made self-consistent with it."], "caution": "The crystal's structure or ground state is in some doubt; see the notes after the results.", "values": {"band_gap_eV": 0.22, "gap_type": "direct", "valence_top_at": "Γ", "conduction_bottom_at": "Γ", "least_direct_gap_eV": 0.22, "band_gap_with_spin_orbit_eV": 0.22, "least_direct_gap_with_spin_orbit_eV": 0.22}, "measured": ["Measured: band gap 1.4 eV.", "Measured: band gap 1.4 eV (degenerate n-type).", "Measured: optical gap 1.6 eV."], "structure": {"cell": {"a": 10.604}, "sites": [["Tl", "8a", 0, 0, 0], ["Tl", "24d", 0.2831, 0, 0.25], ["O", "48e", 0.0958, 0.1387, 0.6329]], "relaxed_in": "r²SCAN", "starting_structure": "a measured one from the Crystallography Open Database"}, "ground_state": {"method": "r²SCAN", "program": "our DFT code", "energy_above_hull_meV_per_atom": 0, "band_gap_eV": 0.0, "band_gap_with_spin_orbit_eV": 0.0, "magnetic_order": "none"}, "notes_on_the_results": {"notes": ["The remaining notes are on the crystal's structure and ground state.", "Only estimates put some other structures of this formula higher, so one may still be lower. They rest partly on a stored DFT result in ABINIT's r²SCAN, shifted by a fit to the scale of our DFT code's r²SCAN, and partly on a structure that a learned potential relaxed, and DFT didn't.", "The ground state's bands, in r²SCAN, touch or overlap only slightly, and that functional can close a real gap.", "Spin–orbit coupling takes the ground state's density of states at the Fermi level from 0.05 to 0.00 per eV per atom."]}, "run_times": {"this_property": ["Our DFT code, HSE06 single point with band energies, 3 runs (40 atoms, 3×3×3 k-mesh): from 33 s (bands at 2 k-points) to 47 s (bands at 4 k-points) on 32 vCPUs (AMD EPYC), summing to 1.9 min.", "Our DFT code, HSE06 single point with band energies, 3 runs (40 atoms, 2×2×2 k-mesh, bands at 2 k-points): 27 to 28 s each on 16 vCPUs (AMD EPYC), summing to 82 s.", "Our DFT code, HSE06+SOC single point with band energies, 3 runs (40 atoms, 3×3×3 k-mesh): from 9.5 min (bands at 2 k-points) to 28 min (bands at 1 k-point) on 16 vCPUs, summing to 47 min.", "Together these used 14 vCPU-hours."]}}